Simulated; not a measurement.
{"formula": "CuIn3P2Te2", "space_group": "P-4m2", "property": "relaxed structure and formation energy", "method": {"name": "r²SCAN+rVV10", "program": "dft", "known_error": "On compounds with a large volume per atom in our tests, it missed measured formation enthalpies by 0.06 eV per atom and volumes by 1.7% on average. Its competing phases and elements may have used any of our builds. Put on one zero, their energies agreed within 0.13 meV per atom in nine of ten, but about one magnetic run in fifty ended in another state."}, "notes": ["A learned potential took the relaxation's first steps, and DFT finished it. No distortion of lower symmetry was looked for, except any that an order of spins or orbitals brings, so the crystal may be unstable against one.", "The values with spin–orbit coupling rest on a further run, with no atom moved. All the others leave it out.", "The hull is built from a list of measured and predicted phases of these elements, in the same method. Most of those were relaxed by a learned potential and then loosely by DFT, which in a few left the potential's cell as it was.", "In our tests the cohesive energies of 22 transition metals missed by 0.4 eV per atom on average, and a compound carries its elements' errors in proportion.", "A label such as In1 counts that element's sites, in the structure's order.", "The formation energy is relative to fcc Cu, fcc In, black P (measured enthalpies usually start from red P or else from white P, which lies higher) and trigonal Te.", "Our list of phases has no other structure of this formula, so none was compared.", "Its two gaps alone don't show whether spin–orbit coupling has inverted the bands.", "r²SCAN+rVV10 puts Cu's and Ag's filled d levels too high, so such a compound's gap is typically 0.6 to 1.1 eV too narrow, and can close.", "With spin–orbit coupling a gap in r²SCAN+rVV10 is usually too narrow, unless the bands are inverted, so it needn't be nearer the real one than the gap without."], "caution": "Some of these results are doubtful; see the notes after them.", "values": {"formation_energy_eV_per_atom": -0.331, "energy_above_hull_meV_per_atom": 12, "cohesive_energy_eV_per_atom": 3.35, "band_gap_eV": 0.31, "gap_is_direct": true, "least_direct_gap_eV": 0.31, "density_g_per_cm3": 5.46, "volume_Å3_per_atom": 27.56, "magnetic_order": "none", "formation_energy_with_spin_orbit_eV_per_atom": -0.328, "band_gap_with_spin_orbit_eV": 0.19, "least_direct_gap_with_spin_orbit_eV": 0.19, "dimensions_of_bonding": 3, "is_polar": false, "nearest_neighbours_Å": {"Cu–Te": 2.55, "In–P": 2.57}, "neighbours": {"Cu": "4 Te at 2.55 Å [CuTe₄ tetrahedron]", "In1": "4 P at 2.57 Å [InP₄ tetrahedron]", "In2": "2 P at 2.57 Å and 2 Te at 2.79 Å [InP₂Te₂ tetrahedron, angles 100 to 112°]", "P": "4 In at 2.57 Å", "Te": "2 Cu at 2.55 Å and 2 In at 2.79 Å"}, "lowest_mixture_of_other_formulas": [{"formula": "InP", "space_group": "F-43m", "share_of_atoms": 0.4, "formation_energy_eV_per_atom": -0.353, "structure_is_from": "the Materials Project"}, {"formula": "CuIn5Te8", "space_group": "C2", "share_of_atoms": 0.35, "formation_energy_eV_per_atom": -0.403, "structure_is_from": "the Materials Project"}, {"formula": "Cu2P", "space_group": "Fm-3m", "share_of_atoms": 0.15, "formation_energy_eV_per_atom": -0.118, "structure_is_from": "Alexandria"}, {"formula": "InTe", "space_group": "R3m", "share_of_atoms": 0.1, "formation_energy_eV_per_atom": -0.439, "structure_is_by_analogy": true}], "energy_above_that_mixture_meV_per_atom": 12}, "structure": {"cell": {"a": 4.262, "c": 12.137}, "sites": [["Cu", "1a", 0, 0, 0], ["In", "1d", 0, 0, 0.5], ["In", "2f", 0.5, 0.5, 0.2639], ["P", "2g", 0, 0.5, 0.3817], ["Te", "2g", 0, 0.5, 0.8845]], "relaxed_in": "r²SCAN+rVV10", "before_relaxation": {"source": "a calculated one, made by putting other elements into a structure from the Materials Project or the Crystallography Open Database and relaxing it with the learned potential PET-OMat", "space_group": "P-4m2", "cell": {"a": 4.321, "c": 12.297}, "sites": [["Cu", "1a", 0, 0, 0], ["In", "1d", 0, 0, 0.5], ["In", "2f", 0.5, 0.5, 0.2645], ["P", "2g", 0, 0.5, 0.3817], ["Te", "2g", 0, 0.5, 0.8846]]}}, "notes_on_the_results": {"notes": ["With a gap as narrow as this crystal's, r²SCAN+rVV10 can put the wrong valley lowest, as it does in Ge.", "Through its 4 Te, Cu shares corners with 4 Cu (Cu–Te–Cu 113°) and 8 In. Through its 4 P, In1 shares corners with 12 In (In–P–In 108 to 112°). Through its 2 P and 2 Te, In2 shares corners with 4 Cu and 8 In (In–P/Te–In 100 to 112°).", "No moments survive from a start with parallel spins.", "The band gap is direct, at Γ."]}, "run_times": {"relaxation_and_ground_state": ["r²SCAN+rVV10 single point, 6 runs (8 atoms): from 6 s (50 k-points, light settings) to 14 s (256 k-points) on 4 vCPUs (AMD EPYC), summing to 55 s.", "r²SCAN+rVV10 relaxation (8 atoms, 100 k-points, 5 steps): 12 s on 4 vCPUs (AMD EPYC).", "r²SCAN+rVV10 single point with band energies (8 atoms, 100 k-points, bands at 78 k-points): 13 s on 16 vCPUs (AMD EPYC).", "r²SCAN+rVV10 single point with band energies, 2 runs (8 atoms, 100 k-points): 9 s (bands at 13 k-points) and 9 s (bands at 3 k-points) on 4 vCPUs (AMD EPYC).", "r²SCAN+rVV10+SOC single point with band energies, 2 runs (8 atoms, 50 k-points): 10 s (with a search for the band edges over many further k-points) and 12 s (bands at 11 k-points) on 16 vCPUs (AMD EPYC).", "Together these used 15 vCPU-minutes."]}}